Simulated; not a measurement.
{"formula": "FeCo2", "space_group": "P2/m", "property": "Bader charges", "method": {"name": "r²SCAN, with Bader's analysis of the density", "program": "our DFT code", "known_error": "In our tests on over 100 crystals, our DFT code's and VASP's mean charges of an element differed by 0.01 e in the median, and by about 0.3 e at most, in perchlorates, where our DFT code's match a calculation with all the electrons."}, "notes": ["Sites are numbered by element in the order of the structure's list, and are given only where an element's atoms differ by 0.05 e or more.", "A Bader charge is not an oxidation state: in a salt it's usually smaller, and in an alloy it also counts how the atoms share the space.", "Our own script averages the atoms' charges, and gives any maximum of the density on a bond between two like atoms of a non-metal or metalloid to those atoms.", "Electrons between the atoms, as in an electride, count as an atom's unless the density has a maximum there.", "The remaining notes are on the crystal's structure and ground state.", "r²SCAN puts the magnetic metals Cr, Fe and Co too low in energy beside many of their compounds, so one that has been made can seem unstable, most of all where that element is among its competing phases.", "r²SCAN can give a metal moments that are too large, or that the real one lacks, and can choose the wrong order."], "caution": "The crystal's structure or ground state is in some doubt; see the notes after the results.", "structure": {"cell": {"a": 2.446, "b": 3.986, "c": 6.915, "beta": 89.86}, "sites": [["Fe", "2m", 0.331, 0, 0.3314], ["Co", "1a", 0, 0, 0], ["Co", "1f", 0, 0.5, 0.5], ["Co", "2n", 0.3396, 0.5, 0.8342]], "relaxed_in": "r²SCAN", "starting_structure": "a calculated one from the Alexandria database"}, "values": {"mean_charges_e": {"Fe": 0.16, "Co": -0.08}, "charges_of_unlike_sites_e": {"Co1": -0.06, "Co2": -0.12, "Co3": -0.07}, "mean_basin_volumes_Å3": {"Fe": 11.0, "Co": 11.4}}, "ground_state": {"method": "r²SCAN", "program": "our DFT code", "energy_above_hull_meV_per_atom": 58, "magnetic_order": "ferromagnetic"}, "notes_on_the_results": {"notes": ["The remaining notes are on the crystal's structure and ground state.", "Another structure of this formula, one from Alexandria in space group P4/mmm, lies 46 meV per atom below the crystal."]}, "run_times": {"this_property": ["Our DFT code, r²SCAN single point with Bader charges (6 atoms, 1,260 k-points, spin-polarised): 62 s on 16 vCPUs (Intel Xeon)."]}}